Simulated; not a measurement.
{"formula": "LaCrMoO6", "space_group": "P-31c", "property": "magnetocrystalline anisotropy and orbital moments", "method": {"name": "r²SCAN with spin–orbit coupling, in the projected form, by second variation", "program": "dft", "known_error": "On insulators with first-row d³ or high-spin d⁵ ions in our tests, it missed the measured anisotropy by up to 0.35 meV per magnetic atom. On eight of those in the DFT code, second variation missed by up to 0.13 meV, which was half of that crystal's measured value, and gave the wrong sign for one with a tiny anisotropy. r²SCAN has no unique form for spins that can tilt. On 60 random magnets with small cells, in the DFT code but with older PAW data and coarser k-meshes, the spin–orbit part in its multicollinear form, which we trust less, differed from the projected form's by a median of 21%, and had the other sign for 6. In the projected form, second variation came within 10% of self-consistent runs for 56 of the 58 of those that had both."}, "notes": ["These values belong to the calculated collinear order, which may well not be the real one, and another order would have others.", "The anisotropy field is 2K/M, the magnetic hardness is √(K/μ₀M²), and the bound on the energy product is for a coercivity as large as that field.", "The anisotropy is for 0 K, and includes the dipolar energy. We haven't tested the orbital moments against measurements.", "The remaining notes are on the crystal's structure and ground state.", "In our tests on oxides, the gap in r²SCAN with a U missed measured ones by 0.5 eV on average, and was about as often too wide as too narrow.", "r²SCAN+U can choose the wrong magnetic order, or give one to a crystal that really has none."], "caution": "Some of these results are doubtful; see the notes after them.", "values": {"anisotropy_constant_MJ_per_m3": 0.074, "anisotropy_energy_meV_per_magnetic_atom": 0.055, "easy_axis": "c", "direction_is_clear_of_the_known_error": false, "anisotropy_field_T": 0.63, "magnetic_hardness_parameter": 1.03, "bound_on_the_energy_product_kJ_per_m3": 17, "spin_magnetisation_T": 0.3, "orbital_moments_μB": {"spins along c": {"Cr": -0.026, "Mo": -0.006}, "spins along [1 −1 0]": {"Cr": -0.024, "Mo": -0.004}}}, "structure": {"cell": {"a": 5.152, "c": 10.308}, "sites": [["La", "2b", 0, 0, 0], ["Cr", "2c", "1/3", "2/3", 0.25], ["Mo", "2d", "2/3", "1/3", 0.25], ["O", "12i", 0.0083, 0.3792, 0.6456]], "relaxed_in": "r²SCAN+U (U = 1 eV on Cr and 2.7 eV on Mo)", "starting_structure": "a calculated one from the Open Quantum Materials Database"}, "ground_state": {"method": "r²SCAN+U", "program": "dft", "energy_above_hull_meV_per_atom": 51, "magnetic_order": "ferromagnetic", "kind_of_order_is_decided_in_this_method": false}, "notes_on_the_results": {"notes": ["Spin–orbit coupling is added to the collinear state by second variation. In r²SCAN the spin moments within atomic spheres are Cr 2.36, Mo 0.08 μB. This calculation leaves out the U, so its moments and gap differ from the ground state's. Without spin–orbit coupling, and on a rough k-mesh, the gap is about 1.2 eV.", "The easy axis comes out as c. Spins at right angles to it, along [1 −1 0], cost 0.055 meV per magnetic atom more, so K = 0.074 MJ/m³. In our tests on insulators semilocal functionals have missed by as much as this K, so which direction is easiest is in some doubt.", "In meV per magnetic atom, the energy along [1 −1 0] less that along c is made of +0.062 from spin–orbit coupling in second variation and −0.007 from the dipolar fields between the atoms (without a sample's shape). Half the change in each element's spin–orbit energy is La +0.001, Cr +0.044, Mo +0.016, O +0.001. That splits what two elements cause together equally between them, and would add up to the first part if second order were exact.", "Orbital moments are means over a site's atoms, projected on orthogonalised (Löwdin) atomic orbitals, in second variation, and positive where parallel to the atom's spin.", "The dipolar part is summed over the spin density of the run without spin–orbit coupling. It leaves out each atom's field on itself, taking an atom to be all the points that lie nearest to it. With touching spheres as the atoms, it would be −0.005 meV per magnetic atom, in place of −0.007.", "In its projected form, r²SCAN sees the spin density only along the direction that is being tested, so a tilt of the spins away from that direction has no exchange field.", "The finest k-mesh has 384 points, with a smearing of 0.05 eV. The directions are compared by their free energies at that smearing. The PAW data and the cutoff, of 594 eV, are the defaults of the DFT code.", "The remaining notes are on the crystal's structure and ground state.", "The magnetic order is undecided, since the lowest states are too close to rank with confidence.", "The gap depends on the order: in r²SCAN+U and on the same k-points, another state, with opposed spins and no net moment, has a gap that is 0.13 eV wider."]}, "run_times": {"this_property": ["r²SCAN single point (18 atoms, 48 k-points, spin-polarised): 47 s on 4 vCPUs (Intel Xeon).", "NumPy and SciPy, dipolar sum over the spin density: 76 s on 4 vCPUs (Intel Xeon).", "r²SCAN single point with force-theorem magnetic anisotropy, continued from the converged state (18 atoms, 48 k-points, 384-point k-mesh for the non-self-consistent bands, spin-polarised): 5.2 min on 4 vCPUs (Intel Xeon).", "Together these used 29 vCPU-minutes."]}}